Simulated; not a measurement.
{"formula": "C30H26N8NiO4S6", "space_group": "P-1", "property": "orbital make-up of the electronic states", "method": {"name": "r²SCAN+rVV10, with Löwdin's projections of the states", "program": "our DFT code", "known_error": "In our tests on 61 crystals, our DFT code and VASP agreed within 0.05 eV on a centre and 1 point on a share nine times in ten, but another choice of orbitals often changes a share by 10 to 60% of itself, and typically moves a centre by 0.1 eV, or by 0.3 for an early metal's d and 0.7 for a metal's p."}, "notes": ["Our DFT code projects the states on free atoms' orbitals, made orthogonal by Löwdin's method, and our own script averages over energy, so counts and shares are approximate.", "A shell's centre is the mean energy of the middle 80% of its filled states, over all its element's atoms, and its marks are the means around their 10% and 90% points. Its count includes its share of the bonds, so a formally empty shell has one too.", "Energies are from the valence-band top, and states are counted down to −12 eV. A shell may have gaps between its marks, so its centre is a mean and needn't be a level. Weight in a distant band can pull a mark far out, and the centre too.", "The shares of the highest filled and the lowest empty state are means over any states that are degenerate with them. Those within 0.3 eV can differ, since a flatter band nearby can outweigh that state.", "The rest of the states lies in shells that aren't named, such as most elements' outer s, or in no orbital, as between the atoms. Most metals' empty p shells aren't projected on, so their neighbours' counts and shares take in part of that weight."], "caution": "Some of these results are doubtful; see the notes after them.", "structure": {"cell": {"a": 7.718, "b": 10.849, "c": 10.705, "alpha": 72.31, "beta": 74.02, "gamma": 74.08}, "sites": [["Ni", "1a", 0, 0, 0], ["C", "2i", 0.0683, 0.2659, 0.8095], ["C", "2i", 0.0799, 0.2856, 0.2016], ["C", "2i", 0.119, 0.0399, 0.2788], ["C", "2i", 0.1457, 0.1563, 0.2938], ["C", "2i", 0.1721, 0.9195, 0.3656], ["C", "2i", 0.2285, 0.1724, 0.7643], ["C", "2i", 0.2246, 0.4546, 0.0295], ["C", "2i", 0.2273, 0.1518, 0.3967], ["C", "2i", 0.2515, 0.9183, 0.4676], ["C", "2i", 0.2805, 0.0323, 0.485], ["C", "2i", 0.3455, 0.4971, 0.9128], ["C", "2i", 0.3394, 0.2342, 0.0168], ["C", "2i", 0.396, 0.5495, 0.2793], ["C", "2i", 0.4631, 0.2726, 0.9001], ["C", "2i", 0.4691, 0.4061, 0.8446], ["O", "2i", 0.2593, 0.6946, 0.554], ["O", "2i", 0.3771, 0.7917, 0.6499], ["N", "2i", 0.0642, 0.3889, 0.7365], ["N", "2i", 0.2231, 0.3247, 0.0801], ["N", "2i", 0.3003, 0.793, 0.5632], ["N", "2i", 0.3405, 0.2266, 0.6558], ["H", "2i", 0.0357, 0.7204, 0.8351], ["H", "2i", 0.0374, 0.3664, 0.2513], ["H", "2i", 0.0527, 0.0434, 0.1999], ["H", "2i", 0.1271, 0.5206, 0.0868], ["H", "2i", 0.1492, 0.829, 0.3562], ["H", "2i", 0.2465, 0.242, 0.4101], ["H", "2i", 0.2663, 0.5526, 0.2539], ["H", "2i", 0.3387, 0.027, 0.568], ["H", "2i", 0.3436, 0.6021, 0.8751], ["H", "2i", 0.3301, 0.132, 0.0617], ["H", "2i", 0.3632, 0.6138, 0.3471], ["H", "2i", 0.4487, 0.4482, 0.3309], ["H", "2i", 0.4454, 0.803, 0.1477], ["S", "2i", 0.0977, 0.7868, 0.0527], ["S", "2i", 0.2507, 0.3858, 0.6157], ["S", "2i", 0.2614, 0.0082, 0.8528]], "relaxed_in": "r²SCAN+rVV10", "starting_structure": "a measured one from the Crystallography Open Database"}, "values": {"filled_shells": {"Ni 3d": {"electrons_per_atom": 8.7, "centre_eV": -1.4, "lower_mark_eV": -3.8, "upper_mark_eV": -0.2}, "C 2p": {"electrons_per_atom": 2.5, "centre_eV": -6.39, "lower_mark_eV": -10.0, "upper_mark_eV": -3.2}, "O 2p": {"electrons_per_atom": 4.3, "centre_eV": -5.32, "lower_mark_eV": -10.0, "upper_mark_eV": -3.1}, "N 2p": {"electrons_per_atom": 2.8, "centre_eV": -6.4, "lower_mark_eV": -10.1, "upper_mark_eV": -2.9}, "H 1s": {"electrons_per_atom": 0.6, "centre_eV": -7.02, "lower_mark_eV": -9.6, "upper_mark_eV": -5.0}, "S 3p": {"electrons_per_atom": 4.0, "centre_eV": -3.67, "lower_mark_eV": -7.6, "upper_mark_eV": -1.1}}, "shares_within_0.3_eV_of_the_valence_band_top_percent": {"S 3p": 45, "Ni 3d": 44, "N 2p": 6, "C 2p": 2, "the rest": 2}, "shares_within_0.3_eV_of_the_conduction_band_bottom_percent": {"O 2p": 40, "C 2p": 30, "N 2p": 25, "H 1s": 1, "S 3p": 1, "the rest": 3}, "shares_of_the_highest_filled_state_percent": {"S 3p": 47, "Ni 3d": 43, "N 2p": 6, "C 2p": 2, "the rest": 2}, "shares_of_the_lowest_empty_state_percent": {"O 2p": 39, "C 2p": 33, "N 2p": 23, "H 1s": 1, "S 3p": 1, "the rest": 3}}, "ground_state": {"method": "r²SCAN+rVV10", "program": "our DFT code", "energy_above_hull_meV_per_atom": 312, "magnetic_order": "none"}, "notes_on_the_results": {"notes": ["What a shell has below the lowest energy that is counted, as in the 2s bands of N, O and F, is left out, so its count can be short. That limit may run through a band here, so the marks and centres of O 2p and N 2p may depend on it.", "The remaining notes are on the crystal's structure and ground state.", "Its volume ends 6% smaller than in the measured structure from which it began. The calculation leaves out thermal and zero-point expansion.", "In r²SCAN+rVV10, a gap as narrow as this crystal's is often half the real one, or less."]}, "run_times": {"this_property": ["Our DFT code, r²SCAN+rVV10 single point with density of states (75 atoms, 36 k-points, 288-point k-mesh for the density of states): 5.6 min on 16 vCPUs (Intel Xeon)."]}}